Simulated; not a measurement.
{"material": "amorphous SiO₂/largely crystalline HfO₂ with an oxide layer of 75% Lu and 25% W", "family": "dipole layers between amorphous silica and largely crystalline hafnia", "design": {"dopant": "W", "codopant": "Lu", "share": 75}, "added_cations_1e14_per_cm2": {"Lu": 5.44, "W": 1.81}, "method": "Learned potentials made this structure. NEP89 quenched the two films, and PET-MAD relaxed them, and then, with every mass set to 25 u, melted the middle of the stack at 5000 K, held it at 3200 K for 4.5 ps, cooled it to 1400 K in 9 ps and then to 100 K, and relaxed it. r²SCAN at 500 eV (PAW, Γ point, dipole correction) then relaxed it for up to 12 steps, towards 0.12 eV/Å. Atoms tagged 0 stayed where the potentials put them, and those tagged 2 moved as one body. The undoped stacks' and crystalline oxides' values were calculated beforehand in the DFT code, with the same PAW files. A threshold shift is the vacuum step of a blank, which is the same stack with a layer of HfO₂, less this stack's.", "check_against_measurements": "This method missed its check: for six elements, differences between mean shifts were 0.32 V off, where 0.25 was allowed and predicting no change gives 0.44. That supports a large change's direction, and not its size. The other quantities are unchecked. No measured shift was compared for Lu. No measured shift was compared for W.", "limits": "There is no silicon channel, gate metal or fixed charge, and the layer was put at the interface by hand. The potentials have no explicit long-range electrostatics. PET-MAD's energies favour large dipoles more than r²SCAN's do, so it probably exaggerates differences between layers. The slab's free faces can set its gap. The melt's height is fixed by an assumed volume for each oxide, which the added thickness mostly repeats.", "note": "This is one small glass. Its step scatters from glass to glass by 0.6 to 1.2 V, depending on the layer, so only the mean of many is a prediction. A state's shares are as the DFT code divides it among the atoms, and another division would give other shares.", "zero_of_the_shifts": "The blank only adds HfO₂ to HfO₂, which should shift nothing, yet its vacuum step lies 0.26 ± 0.05 V from that of the stack with no layer, for an unknown cause. So the zero of these shifts is unsure by about that much, and those from the blank were mostly more negative than the measured ones. This layer's mean shift is negative from the blank and positive from the stack with no layer, so the calculation doesn't show which way it moves a threshold.", "threshold_shift_of_all_cells_V": {"mean": -0.104, "standard_error": 0.07, "cells": 127, "mean_from_the_stack_with_no_layer": 0.164}, "r2SCAN": {"vacuum_step_hafnia_less_silica_eV": -2.231, "slab_gap_eV": 3.222, "highest_filled_state_shares": {"Si": 0.01, "O": 0.86, "Hf": 0.0, "Lu": 0.12, "W": 0.0}, "lowest_empty_state_shares": {"Si": 0.0, "O": 0.42, "Hf": 0.09, "Lu": 0.04, "W": 0.45}, "threshold_shift_V": 0.537, "largest_force_left_eV_per_angstrom": 0.114, "dopants": {"Lu": {"effective_coordination_number": 4.62, "oxygen_bond_angstrom": 2.17, "share_of_its_oxygens_on_Si": 0.39, "share_of_its_oxygens_on_Hf": 0.39}, "W": {"effective_coordination_number": 4.33, "oxygen_bond_angstrom": 1.823, "share_of_its_oxygens_on_Si": 0.1, "share_of_its_oxygens_on_Hf": 0.6}}, "Si_O_Si_bridges": 42, "oxygens_on_one_Si": 12, "O_O_bonds": 0}, "structure_from_the_learned_potentials": {"cell_angstrom": [10.5, 10.5, 30.0], "elements": "Si O O O O O Si O O O O O Si Si O Si O O O Si O O O Si O Si Si Si O O Si Si O Si Si Si O O O Si Si O Si O O Si O O O O O Si O Si O O O O Si O Si O Si O O O O O O O O O O O O O O O Hf Hf O O O O O Hf Hf Hf Hf O O O O O O O Hf O Hf Hf O Hf O Hf Hf O O O O O Hf O O O O O O Hf O O O Hf O O Hf Hf O Hf O O Hf O Hf Hf O Hf O O O O O O Hf Hf Lu Lu Lu O O O Lu O O O Lu O O O Lu O O O O O O W W", "tags": "11011111001111111000010010000111011000100000100000101010101000101110011111122212122121211121221121222221222111211212211212111112221221221112221111111111111111111111111", "positions_angstrom": [[9.574, 2.606, 11.637], [9.057, 4.67, 14.406], [5.498, 1.942, 8.021], [5.125, 7.317, 11.862], [8.46, 1.578, 12.203], [3.582, 8.022, 9.879], [2.477, 6.91, 9.673], [6.447, 7.348, 18.634], [8.62, 5.064, 6.922], [3.021, 6.167, 8.228], [3.287, 1.426, 12.605], [8.871, 3.913, 11.047], [4.911, 8.391, 10.733], [7.183, 1.5, 13.169], [0.919, 7.712, 15.625], [0.417, 8.716, 14.461], [9.986, 6.273, 11.417], [2.45, 4.68, 6.019], [6.457, 4.384, 8.25], [3.416, 8.642, 6.483], [3.221, 0.674, 7.661], [8.278, 5.892, 9.447], [1.993, 8.897, 7.279], [6.089, 3.212, 7.199], [9.427, 9.27, 14.581], [8.752, 9.887, 7.544], [2.376, 6.126, 6.713], [6.188, 8.374, 8.034], [5.011, 3.895, 6.196], [4.01, 1.546, 10.119], [0.805, 6.495, 12.268], [4.344, 0.877, 11.562], [9.232, 0.253, 6.244], [8.587, 5.514, 10.992], [8.385, 10.277, 15.41], [0.744, 7.982, 7.805], [3.233, 3.182, 8.014], [9.786, 8.64, 7.716], [1.027, 7.543, 9.333], [7.53, 5.58, 8.038], [8.826, 3.444, 6.823], [0.48, 1.343, 7.862], [0.002, 1.269, 6.302], [3.533, 9.895, 5.452], [2.156, 6.357, 11.271], [3.462, 3.5, 6.415], [7.404, 2.807, 6.351], [4.726, 8.61, 7.416], [8.807, 0.345, 8.863], [3.287, 2.171, 5.508], [10.249, 5.857, 17.025], [3.953, 1.818, 8.563], [0.082, 3.011, 12.828], [2.821, 0.724, 6.055], [1.017, 5.362, 13.452], [9.991, 2.781, 5.895], [5.798, 1.388, 12.251], [9.069, 2.975, 8.365], [0.243, 7.372, 17.092], [6.768, 6.92, 7.616], [9.789, 1.638, 8.922], [0.836, 6.633, 6.875], [0.049, 4.11, 14.026], [7.237, 9.408, 7.37], [4.563, 9.814, 11.402], [10.337, 1.863, 10.417], [7.481, 5.849, 12.062], [3.229, 7.18, 5.802], [1.272, 0.677, 5.541], [0.792, 7.962, 13.051], [4.769, 4.534, 13.034], [6.113, 8.544, 9.642], [0.53, 2.883, 18.43], [8.98, 5.29, 20.839], [0.927, 1.865, 20.746], [10.05, 5.41, 24.499], [1.992, 5.416, 24.538], [7.56, 3.668, 22.73], [2.374, 1.781, 19.356], [0.844, 0.16, 24.118], [6.57, 10.46, 18.94], [10.087, 3.66, 22.541], [1.994, 8.909, 24.538], [3.292, 3.627, 19.16], [4.794, 5.422, 24.48], [10.305, 0.061, 20.381], [3.425, 8.914, 23.003], [10.161, 3.548, 20.257], [2.626, 5.651, 18.989], [6.214, 8.903, 20.868], [4.796, 1.921, 24.481], [2.927, 2.141, 17.192], [10.086, 7.162, 22.542], [4.835, 7.166, 22.521], [3.721, 1.95, 20.934], [1.228, 0.186, 18.632], [8.678, 5.418, 23.026], [3.732, 0.22, 19.077], [8.677, 1.918, 23.025], [0.845, 7.162, 24.12], [7.563, 7.17, 22.73], [6.085, 0.17, 24.113], [4.794, 8.919, 24.477], [2.574, 9.025, 19.057], [0.846, 3.661, 24.12], [2.306, 0.162, 22.72], [4.834, 3.665, 22.525], [8.862, 7.075, 19.075], [9.816, 8.633, 17.427], [3.663, 5.51, 20.814], [6.087, 3.669, 24.113], [9.057, 8.931, 20.851], [3.162, 9.214, 16.918], [7.234, 5.419, 24.543], [6.194, 2.085, 20.476], [2.309, 3.665, 22.723], [10.05, 8.918, 24.497], [8.0, 8.942, 18.399], [4.816, 3.665, 15.673], [1.996, 1.911, 24.538], [0.902, 5.336, 20.062], [6.087, 7.169, 24.11], [6.269, 5.471, 20.688], [3.856, 7.292, 18.852], [5.212, 7.304, 20.457], [7.568, 5.523, 19.113], [1.032, 8.81, 20.405], [3.426, 1.914, 23.006], [7.237, 1.921, 24.548], [7.559, 0.171, 22.731], [4.95, 3.782, 20.475], [7.234, 8.921, 24.544], [3.425, 5.417, 23.005], [5.198, 0.101, 20.467], [2.306, 7.165, 22.718], [8.677, 8.92, 23.024], [3.679, 8.902, 20.831], [7.392, 5.386, 16.995], [5.763, 2.263, 17.788], [4.833, 0.168, 22.524], [10.054, 1.911, 24.494], [10.085, 0.158, 22.539], [10.261, 7.138, 20.464], [7.567, 1.709, 19.087], [0.642, 1.615, 16.705], [4.069, 6.448, 13.322], [5.4, 6.312, 16.955], [1.379, 10.115, 14.784], [7.522, 9.465, 16.52], [3.453, 5.151, 17.18], [6.838, 5.034, 13.81], [1.401, 7.312, 18.294], [5.534, 6.42, 14.875], [3.676, 8.496, 14.221], [9.136, 4.28, 16.557], [8.503, 3.633, 18.762], [0.508, 3.367, 15.409], [6.814, 2.847, 13.979], [4.562, 2.64, 13.78], [7.369, 0.289, 14.223], [9.226, 1.028, 16.058], [4.215, 0.711, 15.116], [8.874, 1.914, 20.781], [9.022, 0.269, 18.836], [5.477, 4.591, 18.549], [3.181, 9.804, 15.252], [4.37, 3.312, 17.33]]}, "structure_after_r2SCAN": {"cell_angstrom": [10.5, 10.5, 30.0], "elements": "Si O O O O O Si O O O O O Si Si O Si O O O Si O O O Si O Si Si Si O O Si Si O Si Si Si O O O Si Si O Si O O Si O O O O O Si O Si O O O O Si O Si O Si O O O O O O O O O O O O O O O Hf Hf O O O O O Hf Hf Hf Hf O O O O O O O Hf O Hf Hf O Hf O Hf Hf O O O O O Hf O O O O O O Hf O O O Hf O O Hf Hf O Hf O O Hf O Hf Hf O Hf O O O O O O Hf Hf Lu Lu Lu O O O Lu O O O Lu O O O Lu O O O O O O W W", "tags": "11011111001111111000010010000111011000100000100000101010101000101110011111122212122121211121221121222221222111211212211212111112221221221112221111111111111111111111111", "positions_angstrom": [[9.598, 2.586, 11.599], [9.17, 4.644, 14.329], [5.498, 1.942, 8.021], [5.14, 7.228, 11.735], [8.555, 1.482, 12.141], [3.567, 8.075, 9.842], [2.505, 6.92, 9.641], [6.522, 7.387, 18.474], [8.62, 5.064, 6.922], [3.021, 6.167, 8.228], [3.355, 1.369, 12.616], [8.782, 3.862, 11.08], [4.912, 8.381, 10.693], [7.24, 1.417, 13.052], [1.034, 7.74, 15.474], [0.524, 8.711, 14.281], [10.103, 6.12, 11.333], [2.45, 4.68, 6.019], [6.457, 4.384, 8.25], [3.416, 8.642, 6.483], [3.221, 0.674, 7.661], [8.294, 5.871, 9.442], [1.993, 8.897, 7.279], [6.089, 3.212, 7.199], [9.515, 9.211, 14.395], [8.752, 9.887, 7.544], [2.376, 6.126, 6.713], [6.188, 8.374, 8.034], [5.011, 3.895, 6.196], [3.995, 1.517, 10.113], [0.903, 6.42, 12.179], [4.376, 0.832, 11.528], [9.232, 0.253, 6.244], [8.628, 5.489, 10.976], [8.447, 10.202, 15.205], [0.744, 7.982, 7.805], [3.233, 3.182, 8.014], [9.786, 8.64, 7.716], [1.045, 7.549, 9.332], [7.53, 5.58, 8.038], [8.826, 3.444, 6.823], [0.48, 1.343, 7.862], [0.002, 1.269, 6.302], [3.533, 9.895, 5.452], [2.247, 6.281, 11.194], [3.462, 3.5, 6.415], [7.404, 2.807, 6.351], [4.726, 8.61, 7.416], [8.807, 0.345, 8.863], [3.287, 2.171, 5.508], [10.392, 5.899, 16.891], [3.953, 1.818, 8.563], [0.155, 3.003, 12.738], [2.821, 0.724, 6.055], [1.146, 5.323, 13.396], [9.991, 2.781, 5.895], [5.86, 1.361, 12.126], [9.069, 2.975, 8.365], [0.345, 7.422, 16.931], [6.768, 6.92, 7.616], [9.789, 1.638, 8.922], [0.836, 6.633, 6.875], [0.155, 4.082, 13.942], [7.237, 9.408, 7.37], [4.569, 9.764, 11.439], [10.392, 1.891, 10.382], [7.593, 5.943, 12.074], [3.229, 7.18, 5.802], [1.272, 0.677, 5.541], [0.897, 7.909, 12.903], [4.904, 4.499, 12.919], [6.121, 8.584, 9.63], [0.515, 2.922, 18.22], [9.025, 5.336, 20.65], [0.985, 1.928, 20.547], [10.083, 5.457, 24.295], [2.026, 5.462, 24.334], [7.594, 3.714, 22.526], [2.434, 1.829, 19.168], [0.878, 0.207, 23.915], [6.661, 10.49, 18.781], [10.121, 3.706, 22.337], [2.027, 8.956, 24.334], [3.346, 3.667, 18.964], [4.828, 5.468, 24.276], [10.351, 0.117, 20.176], [3.459, 8.961, 22.8], [10.21, 3.594, 20.064], [2.686, 5.694, 18.791], [6.252, 8.949, 20.705], [4.829, 1.968, 24.278], [2.97, 2.185, 16.99], [10.12, 7.208, 22.338], [4.869, 7.213, 22.317], [3.767, 2.0, 20.736], [1.287, 0.235, 18.451], [8.711, 5.464, 22.822], [3.788, 0.268, 18.896], [8.711, 1.964, 22.822], [0.879, 7.209, 23.916], [7.596, 7.216, 22.526], [6.119, 0.216, 23.909], [4.828, 8.966, 24.274], [2.64, 9.068, 18.874], [0.88, 3.708, 23.916], [2.34, 0.208, 22.516], [4.868, 3.712, 22.321], [8.939, 7.097, 18.882], [9.938, 8.691, 17.289], [3.704, 5.551, 20.613], [6.121, 3.715, 23.909], [9.095, 8.99, 20.611], [3.197, 9.253, 16.751], [7.268, 5.466, 24.339], [6.248, 2.123, 20.309], [2.343, 3.712, 22.519], [10.084, 8.964, 24.294], [8.091, 8.974, 18.234], [4.981, 3.725, 15.535], [2.03, 1.958, 24.334], [0.953, 5.367, 19.866], [6.121, 7.216, 23.906], [6.317, 5.511, 20.525], [3.918, 7.334, 18.657], [5.266, 7.352, 20.268], [7.617, 5.567, 18.952], [1.08, 8.867, 20.22], [3.46, 1.961, 22.802], [7.271, 1.968, 24.344], [7.592, 0.218, 22.528], [5.011, 3.825, 20.282], [7.268, 8.967, 24.34], [3.459, 5.463, 22.802], [5.259, 0.153, 20.277], [2.34, 7.211, 22.515], [8.71, 8.967, 22.82], [3.729, 8.94, 20.638], [7.488, 5.402, 16.832], [5.776, 2.28, 17.665], [4.867, 0.214, 22.321], [10.088, 1.958, 24.29], [10.119, 0.204, 22.335], [10.333, 7.184, 20.259], [7.615, 1.752, 18.912], [0.641, 1.519, 16.578], [4.12, 6.38, 13.22], [5.5, 6.338, 16.772], [1.49, 10.099, 14.558], [7.617, 9.392, 16.346], [3.525, 5.181, 16.99], [6.957, 4.995, 13.758], [1.472, 7.362, 18.155], [5.635, 6.412, 14.721], [3.858, 8.466, 14.133], [9.3, 4.29, 16.488], [8.54, 3.671, 18.607], [0.606, 3.323, 15.314], [6.918, 2.766, 13.882], [4.69, 2.619, 13.694], [7.378, 0.159, 14.053], [9.263, 0.984, 15.806], [4.382, 0.68, 15.026], [8.923, 1.938, 20.595], [9.103, 0.352, 18.604], [5.541, 4.62, 18.378], [3.292, 9.812, 15.075], [4.416, 3.348, 17.153]]}, "run_times": ["melt and quench of 2 cells with the learned potential PET-MAD, 64 runs (167 atoms): 3,317 to 6,830 s each on 4 vCPUs (AMD EPYC).", "r²SCAN relaxation, 128 runs (167 atoms): 148 to 882 s each on 16 vCPUs (AMD EPYC, Intel Xeon).", "HSE06 single point, 4 runs (167 atoms): 535 to 853 s each on 16 vCPUs (AMD EPYC, Intel Xeon)."]}